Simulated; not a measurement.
{"formula": "AlSb", "space_group": "F-43m", "property": "relaxed structure and ground state", "method": {"name": "rev-vdW-DF2", "program": "VASP 6.6.1", "in_general": "The crystal is relaxed with density functional theory in VASP, a plane-wave PAW code, using rev-vdW-DF2, a nonlocal van der Waals functional, with spin. DFT starts from a learned potential's guess (PET-MAD or PET-OMat) where that lies near the starting structure, and from the starting structure too where the guess goes far. A few collinear magnetic orders are tried wherever a moment survives, and the relaxation keeps the starting symmetry unless such an order lowers it. All this is at 0 K, for perfectly ordered crystals, without zero-point energy, spin–orbit coupling or a Hubbard U. VASP gives the energies, forces and stresses, and our own optimiser moves the atoms and the cell, with the stress corrected for the finite cutoff."}, "values": {"volume_Å3_per_atom": 29.72, "density_g_per_cm3": 4.16, "formation_energy_eV_per_atom": -0.183, "band_gap_eV": 1.25, "least_direct_gap_eV": 1.35, "magnetic_order": "none"}, "structure": {"cell": {"a": 6.195}, "sites": [["Al", "4a", 0, 0, 0], ["Sb", "4c", 0.25, 0.25, 0.25]], "relaxed_in": "rev-vdW-DF2", "starting_structure": "a measured one from the Crystallography Open Database", "before_relaxation": {"space_group": "F-43m", "cell": {"a": 6.126}, "sites": [["Al", "4a", 0, 0, 0], ["Sb", "4c", 0.25, 0.25, 0.25]]}}, "measured": ["Measured at an unlisted temperature: a = 6.135 Å (Wyckoff, Crystal Structures, volume 1, 1963; COD 9008832). The relaxed volume is 3.0% larger.", "The calculation began from the structure of COD 1010152 (Owen and Preston, Proceedings of the Physical Society of London, 1923, doi:10.1088/1478-7814/36/1/339)."], "notes_on_the_results": {"notes": ["Relaxed AlSb: space group F-43m, 2 atoms in the primitive cell, 29.72 Å³ per atom, 4.16 g/cm³", "Neighbours: Al has 4 Sb at 2.68 Å [tetrahedron]. Sb has 4 Al at 2.68 Å [tetrahedron].", "Formation energy: −0.183 eV per atom, from fcc Al (space group Fm-3m) and rhombohedral Sb (space group R-3m).", "Magnetism: no moments survive from a start with parallel spins.", "Band gap (rev-vdW-DF2): 1.25 eV, indirect, from Γ to a point near k = (0.86, 0, 0). The least direct gap is 1.35 eV, at Γ. Here k is in the reciprocal axes of the conventional cell."]}, "run_times": {"this_calculation": ["VASP, rev-vdW-DF2 single point, 2 runs (2 atoms): 10 s (7×7×7 k-mesh) and 60 s (5×5×5 k-mesh, spin-polarised, light settings) on 16 vCPUs (AMD EPYC).", "The learned potential PET-OMat, finite-difference Hessian to precondition DFT's relaxation (2 atoms): 9 s on 4 vCPUs (AMD EPYC).", "VASP, rev-vdW-DF2 relaxation (2 atoms, 5×5×5 k-mesh, 3 steps): 28 s on 16 vCPUs (AMD EPYC).", "VASP, rev-vdW-DF2 single point with band energies (2 atoms, 6×6×6 k-mesh, bands at 73 k-points): 19 s on 16 vCPUs (AMD EPYC).", "Together these used 32 vCPU-minutes."]}}